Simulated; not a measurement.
{"material": "amorphous Pr₀.₇Ta₀.₃O₁.₈ on GaN", "family": "amorphous insulators on GaN and silicon carbide", "design": {"channel": "GaN", "host": "Pr", "guest": "Ta", "share": 0.3, "nitrogen": 0}, "what": "one periodic stack of amorphous Pr₀.₇Ta₀.₃O₁.₈ and GaN(0001), with two interfaces", "formula": "Ga120Pr25Ta11H18N120O74", "method": "Quenched from the melt with the learned potential PET-MAD, and partly relaxed in r²SCAN (our DFT code) with the channel's inner planes held. The barriers use this stack's line-up, HSE06 edges for the channel, and dielectric-dependent PBE0 edges for the vibrating glass. The channel is two mirrored halves, whose backs are capped with hydrogen and face each other across a gap.", "check_against_measurements": {"summary": "Barriers for holes were compared with 18 photoemission values from three groups, mostly of simple oxides on GaN. A change of insulator within one group's values was 0.63 eV off, against 1.03 eV for predicting no change, but among the metal oxides alone it was hardly better than predicting no change. Barriers for electrons failed the same check (1.6 eV off, no better than no change), and oxynitrides, the interface's own dipole and the other properties are unchecked.", "properties": {"barrier for holes": {"bar": "missed, with an error in a change of 0.63 eV, where 0.5 was allowed and predicting no change gives 1.03", "least_change_taken_as_resolved": "0.65 eV"}}, "failed": {"barrier for electrons": "an error in a change of 1.63 eV, against a bar of 0.50 and 1.60 for predicting no change"}}, "known_limit": "Against 12 measured cases on GaN and SiC, ten of this method's conduction edges were within about 0.8 eV, as often high as low. MgO's was about 3 eV too low, and that of an oxide of Al and Ti 1.5 eV too high. So a change in the barrier for electrons between insulators was no better than predicting none. Where our DFT code holds a lanthanide's 4f shell in the core, it uses pslibrary's PAW files with an added f projector. That projector was set by agreement with VASP, so a repeat in VASP isn't wholly independent.", "caveats": ["The learned potential treated Pr as La. DFT has Pr with its 4f shell in the core, so the edges leave out any 4f levels.", "By our own rule, a cell is partly crystallised if its cations' strongest Bragg peak is over half a perfect crystal's. Glassy ones have 0.15 to 0.4 of it, and some lie between.", "The hybrid's gaps of these glasses can miss those of real films by about 2 eV either way. Silica's is 9.9 eV against a measured 8.9 (Afanas'ev and Stesmans, 2000), and MgO's barriers on GaN are 2.3 eV for holes and 0.1 for electrons, against a measured 1.2 and 2.8 (Supardan and colleagues, 2019)."], "quench_ps": 13.8, "partly_crystallised": false, "strongest_bragg_peak_of_the_cations": 0.291, "barriers_ev": {"electrons": 2.113, "holes": 0.177}, "r2scan_gap_at_one_k_point_ev": 1.94, "largest_force_left_ev_angstrom": 0.076, "structure_from_learned_potential": {"lattice_angstrom": [[9.567, 5.524, 0.0], [-9.567, 5.524, 0.0], [0.0, 0.0, 47.867]], "sites_fractional": [["Ga", 0.9958, 0.5006, 0.5871], ["Ga", 0.1695, 0.825, 0.584], ["Ga", 0.003, 0.0058, 0.589], ["Ga", 0.1686, 0.3421, 0.5867], ["Ga", 0.3377, 0.6671, 0.5853], ["Ga", 0.3273, 0.1627, 0.5864], ["Ga", 0.5021, 0.501, 0.584], ["Ga", 0.6637, 0.8336, 0.5838], ["Ga", 0.4977, 0.0029, 0.5869], ["Ga", 0.6658, 0.3359, 0.5906], ["Ga", 0.8392, 0.6719, 0.5851], ["Ga", 0.8309, 0.1671, 0.5786], ["N", 0.1661, 0.657, 0.5716], ["N", 0.3317, 0.9989, 0.5723], ["N", 0.1644, 0.1721, 0.5734], ["N", 0.337, 0.5016, 0.572], ["N", 0.4994, 0.837, 0.5722], ["N", 0.499, 0.3304, 0.574], ["N", 0.6705, 0.6692, 0.5719], ["N", 0.8345, 0.0004, 0.5732], ["N", 0.6654, 0.1711, 0.5734], ["N", 0.8303, 0.5004, 0.5739], ["N", 0.005, 0.8393, 0.5735], ["N", 0.9973, 0.3353, 0.5726], ["Ga", 0.1666, 0.6651, 0.5313], ["Ga", 0.3332, 0.0002, 0.5318], ["Ga", 0.1664, 0.1674, 0.5325], ["Ga", 0.3337, 0.5002, 0.5314], ["Ga", 0.4992, 0.8338, 0.5316], ["Ga", 0.5, 0.3322, 0.5326], ["Ga", 0.6673, 0.6665, 0.5312], ["Ga", 0.8344, 0.9986, 0.5312], ["Ga", 0.6642, 0.1676, 0.5316], ["Ga", 0.8325, 0.4993, 0.5325], ["Ga", 0.0009, 0.8347, 0.5322], ["Ga", 0.0019, 0.3358, 0.5312], ["N", 0.0, 0.5, 0.5185], ["N", 0.1667, 0.8333, 0.5185], ["N", 0.0, 0.0, 0.5185], ["N", 0.1667, 0.3333, 0.5185], ["N", 0.3333, 0.6667, 0.5185], ["N", 0.3333, 0.1667, 0.5185], ["N", 0.5, 0.5, 0.5185], ["N", 0.6667, 0.8333, 0.5185], ["N", 0.5, 0.0, 0.5185], ["N", 0.6667, 0.3333, 0.5185], ["N", 0.8333, 0.6667, 0.5185], ["N", 0.8333, 0.1667, 0.5185], ["Ga", 0.0, 0.5, 0.4776], ["Ga", 0.1667, 0.8333, 0.4776], ["Ga", 0.0, 0.0, 0.4776], ["Ga", 0.1667, 0.3333, 0.4776], ["Ga", 0.3333, 0.6667, 0.4776], ["Ga", 0.3333, 0.1667, 0.4776], ["Ga", 0.5, 0.5, 0.4776], ["Ga", 0.6667, 0.8333, 0.4776], ["Ga", 0.5, 0.0, 0.4776], ["Ga", 0.6667, 0.3333, 0.4776], ["Ga", 0.8333, 0.6667, 0.4776], ["Ga", 0.8333, 0.1667, 0.4776], ["N", 0.1667, 0.6667, 0.4643], ["N", 0.3333, 1.0, 0.4643], ["N", 0.1667, 0.1667, 0.4643], ["N", 0.3333, 0.5, 0.4643], ["N", 0.5, 0.8333, 0.4643], ["N", 0.5, 0.3333, 0.4643], ["N", 0.6667, 0.6667, 0.4643], ["N", 0.8333, 1.0, 0.4643], ["N", 0.6667, 0.1667, 0.4643], ["N", 0.8333, 0.5, 0.4643], ["N", 0.0, 0.8333, 0.4643], ["N", 1.0, 0.3333, 0.4643], ["Ga", 0.1667, 0.6667, 0.4234], ["Ga", 0.3333, 1.0, 0.4234], ["Ga", 0.1667, 0.1667, 0.4234], ["Ga", 0.3333, 0.5, 0.4234], ["Ga", 0.5, 0.8333, 0.4234], ["Ga", 0.5, 0.3333, 0.4234], ["Ga", 0.6667, 0.6667, 0.4234], ["Ga", 0.8333, 1.0, 0.4234], ["Ga", 0.6667, 0.1667, 0.4234], ["Ga", 0.8333, 0.5, 0.4234], ["Ga", 0.0, 0.8333, 0.4234], ["Ga", 1.0, 0.3333, 0.4234], ["N", 0.0, 0.5, 0.41], ["N", 0.1667, 0.8333, 0.41], ["N", 0.0, 0.0, 0.41], ["N", 0.1667, 0.3333, 0.41], ["N", 0.3333, 0.6667, 0.41], ["N", 0.3333, 0.1667, 0.41], ["N", 0.5, 0.5, 0.41], ["N", 0.6667, 0.8333, 0.41], ["N", 0.5, 0.0, 0.41], ["N", 0.6667, 0.3333, 0.41], ["N", 0.8333, 0.6667, 0.41], ["N", 0.8333, 0.1667, 0.41], ["Ga", 0.0, 0.5, 0.3691], ["Ga", 0.1667, 0.8333, 0.3691], ["Ga", 0.0, 0.0, 0.3691], ["Ga", 0.1667, 0.3333, 0.3691], ["Ga", 0.3333, 0.6667, 0.3691], ["Ga", 0.3333, 0.1667, 0.3691], ["Ga", 0.5, 0.5, 0.3691], ["Ga", 0.6667, 0.8333, 0.3691], ["Ga", 0.5, 0.0, 0.3691], ["Ga", 0.6667, 0.3333, 0.3691], ["Ga", 0.8333, 0.6667, 0.3691], ["Ga", 0.8333, 0.1667, 0.3691], ["N", 0.1667, 0.6667, 0.3558], ["N", 0.3333, 1.0, 0.3558], ["N", 0.1667, 0.1667, 0.3558], ["N", 0.3333, 0.5, 0.3558], ["N", 0.5, 0.8333, 0.3558], ["N", 0.5, 0.3333, 0.3558], ["N", 0.6667, 0.6667, 0.3558], ["N", 0.8333, 1.0, 0.3558], ["N", 0.6667, 0.1667, 0.3558], ["N", 0.8333, 0.5, 0.3558], ["N", 0.0, 0.8333, 0.3558], ["N", 1.0, 0.3333, 0.3558], ["H", 0.3333, 1.0, 0.3344], ["H", 0.1667, 0.1667, 0.3344], ["H", 0.3333, 0.5, 0.3344], ["H", 0.5, 0.8333, 0.3344], ["H", 0.6667, 0.6667, 0.3344], ["H", 0.6667, 0.1667, 0.3344], ["H", 0.8333, 0.5, 0.3344], ["H", 0.0, 0.8333, 0.3344], ["H", 1.0, 0.3333, 0.3344], ["Ga", 0.0005, 0.5125, 0.9996], ["Ga", 0.1697, 0.8327, 0.009], ["Ga", 0.9989, 0.0008, 0.9985], ["Ga", 0.1632, 0.3312, 0.0001], ["Ga", 0.3333, 0.6602, 0.0012], ["Ga", 0.3296, 0.1662, 0.9987], ["Ga", 0.4931, 0.4931, 0.9995], ["Ga", 0.6592, 0.8321, 0.9982], ["Ga", 0.4972, 0.9981, 0.9989], ["Ga", 0.6685, 0.328, 0.9983], ["Ga", 0.8267, 0.6608, 0.0074], ["Ga", 0.8292, 0.1612, 0.9989], ["N", 0.1696, 0.6665, 0.0151], ["N", 0.3321, 0.0029, 0.0141], ["N", 0.1629, 0.1636, 0.0133], ["N", 0.3295, 0.494, 0.0148], ["N", 0.4951, 0.8313, 0.0136], ["N", 0.5005, 0.3291, 0.0121], ["N", 0.6612, 0.6643, 0.0125], ["N", 0.8318, 0.9944, 0.0127], ["N", 0.6642, 0.1616, 0.0133], ["N", 0.8288, 0.4963, 0.0145], ["N", 0.9976, 0.8304, 0.0122], ["N", 0.9967, 0.3382, 0.0115], ["Ga", 0.1673, 0.6641, 0.0559], ["Ga", 0.3367, 0.0036, 0.0552], ["Ga", 0.1668, 0.1668, 0.054], ["Ga", 0.3326, 0.4987, 0.0548], ["Ga", 0.4996, 0.8337, 0.0541], ["Ga", 0.5006, 0.3329, 0.0534], ["Ga", 0.6632, 0.6666, 0.0547], ["Ga", 0.8328, 0.9995, 0.0536], ["Ga", 0.6668, 0.166, 0.0538], ["Ga", 0.8324, 0.4969, 0.0553], ["Ga", 0.9994, 0.835, 0.0558], ["Ga", 0.9994, 0.3334, 0.0533], ["N", 0.0, 0.5, 0.0676], ["N", 0.1667, 0.8333, 0.0676], ["N", 0.0, 0.0, 0.0676], ["N", 0.1667, 0.3333, 0.0676], ["N", 0.3333, 0.6667, 0.0676], ["N", 0.3333, 0.1667, 0.0676], ["N", 0.5, 0.5, 0.0676], ["N", 0.6667, 0.8333, 0.0676], ["N", 0.5, 0.0, 0.0676], ["N", 0.6667, 0.3333, 0.0676], ["N", 0.8333, 0.6667, 0.0676], ["N", 0.8333, 0.1667, 0.0676], ["Ga", 0.0, 0.5, 0.1085], ["Ga", 0.1667, 0.8333, 0.1085], ["Ga", 0.0, 0.0, 0.1085], ["Ga", 0.1667, 0.3333, 0.1085], ["Ga", 0.3333, 0.6667, 0.1085], ["Ga", 0.3333, 0.1667, 0.1085], ["Ga", 0.5, 0.5, 0.1085], ["Ga", 0.6667, 0.8333, 0.1085], ["Ga", 0.5, 0.0, 0.1085], ["Ga", 0.6667, 0.3333, 0.1085], ["Ga", 0.8333, 0.6667, 0.1085], ["Ga", 0.8333, 0.1667, 0.1085], ["N", 0.1667, 0.6667, 0.1219], ["N", 0.3333, 1.0, 0.1219], ["N", 0.1667, 0.1667, 0.1219], ["N", 0.3333, 0.5, 0.1219], ["N", 0.5, 0.8333, 0.1219], ["N", 0.5, 0.3333, 0.1219], ["N", 0.6667, 0.6667, 0.1219], ["N", 0.8333, 1.0, 0.1219], ["N", 0.6667, 0.1667, 0.1219], ["N", 0.8333, 0.5, 0.1219], ["N", 0.0, 0.8333, 0.1219], ["N", 1.0, 0.3333, 0.1219], ["Ga", 0.1667, 0.6667, 0.1628], ["Ga", 0.3333, 1.0, 0.1628], ["Ga", 0.1667, 0.1667, 0.1628], ["Ga", 0.3333, 0.5, 0.1628], ["Ga", 0.5, 0.8333, 0.1628], ["Ga", 0.5, 0.3333, 0.1628], ["Ga", 0.6667, 0.6667, 0.1628], ["Ga", 0.8333, 1.0, 0.1628], ["Ga", 0.6667, 0.1667, 0.1628], ["Ga", 0.8333, 0.5, 0.1628], ["Ga", 0.0, 0.8333, 0.1628], ["Ga", 1.0, 0.3333, 0.1628], ["N", 0.0, 0.5, 0.1761], ["N", 0.1667, 0.8333, 0.1761], ["N", 0.0, 0.0, 0.1761], ["N", 0.1667, 0.3333, 0.1761], ["N", 0.3333, 0.6667, 0.1761], ["N", 0.3333, 0.1667, 0.1761], ["N", 0.5, 0.5, 0.1761], ["N", 0.6667, 0.8333, 0.1761], ["N", 0.5, 0.0, 0.1761], ["N", 0.6667, 0.3333, 0.1761], ["N", 0.8333, 0.6667, 0.1761], ["N", 0.8333, 0.1667, 0.1761], ["Ga", 0.0, 0.5, 0.217], ["Ga", 0.1667, 0.8333, 0.217], ["Ga", 0.0, 0.0, 0.217], ["Ga", 0.1667, 0.3333, 0.217], ["Ga", 0.3333, 0.6667, 0.217], ["Ga", 0.3333, 0.1667, 0.217], ["Ga", 0.5, 0.5, 0.217], ["Ga", 0.6667, 0.8333, 0.217], ["Ga", 0.5, 0.0, 0.217], ["Ga", 0.6667, 0.3333, 0.217], ["Ga", 0.8333, 0.6667, 0.217], ["Ga", 0.8333, 0.1667, 0.217], ["N", 0.1667, 0.6667, 0.2304], ["N", 0.3333, 1.0, 0.2304], ["N", 0.1667, 0.1667, 0.2304], ["N", 0.3333, 0.5, 0.2304], ["N", 0.5, 0.8333, 0.2304], ["N", 0.5, 0.3333, 0.2304], ["N", 0.6667, 0.6667, 0.2304], ["N", 0.8333, 1.0, 0.2304], ["N", 0.6667, 0.1667, 0.2304], ["N", 0.8333, 0.5, 0.2304], ["N", 0.0, 0.8333, 0.2304], ["N", 1.0, 0.3333, 0.2304], ["H", 0.3333, 1.0, 0.2517], ["H", 0.1667, 0.1667, 0.2517], ["H", 0.3333, 0.5, 0.2517], ["H", 0.5, 0.8333, 0.2517], ["H", 0.6667, 0.6667, 0.2517], ["H", 0.6667, 0.1667, 0.2517], ["H", 0.8333, 0.5, 0.2517], ["H", 0.0, 0.8333, 0.2517], ["H", 1.0, 0.3333, 0.2517], ["Ta", 0.7662, 0.5798, 0.8983], ["Pr", 0.0422, 0.1118, 0.866], ["O", 0.1707, 0.7826, 0.6211], ["O", 0.5973, 0.4971, 0.7836], ["O", 0.0531, 0.8922, 0.8527], ["O", 0.6406, 0.8352, 0.7982], ["O", 0.4242, 0.6085, 0.7021], ["O", 0.5286, 0.5231, 0.623], ["O", 0.005, 0.5827, 0.9643], ["O", 0.0996, 0.4565, 0.6725], ["O", 0.0588, 0.2443, 0.7124], ["Pr", 0.0521, 0.7785, 0.9366], ["O", 0.8272, 0.2724, 0.8943], ["Ta", 0.2348, 0.4127, 0.714], ["O", 0.4442, 0.3415, 0.8344], ["O", 0.5309, 0.1731, 0.7975], ["Pr", 0.4187, 0.4503, 0.8719], ["O", 0.7071, 0.5957, 0.863], ["O", 0.85, 0.7508, 0.8137], ["O", 0.5309, 0.9854, 0.7028], ["O", 0.1598, 0.3142, 0.9613], ["O", 0.246, 0.8442, 0.9152], ["Pr", 0.2824, 0.9382, 0.8698], ["O", 0.9308, 0.5723, 0.9032], ["O", 0.7988, 0.4015, 0.7819], ["O", 0.4566, 0.4808, 0.9625], ["O", 0.8338, 0.171, 0.6718], ["Pr", 0.8218, 0.13, 0.7198], ["O", 0.1577, 0.3859, 0.6232], ["O", 0.1909, 0.1764, 0.7904], ["Pr", 0.4578, 0.3102, 0.6551], ["O", 0.2559, 0.7138, 0.8632], ["O", 0.324, 0.3915, 0.7438], ["O", 0.6327, 0.8299, 0.961], ["O", 0.3024, 0.0753, 0.6805], ["O", 0.7015, 0.6059, 0.7277], ["O", 0.5768, 0.2569, 0.6902], ["O", 0.9136, 0.0525, 0.819], ["Ta", 0.3218, 0.4861, 0.9383], ["Ta", 0.6797, 0.6773, 0.6407], ["Pr", 0.672, 0.394, 0.8221], ["O", 0.6425, 0.8175, 0.73], ["O", 0.0468, 0.7239, 0.7827], ["Ta", 0.4256, 0.0801, 0.7079], ["O", 0.0081, 0.018, 0.6276], ["Pr", 0.3855, 0.7763, 0.7342], ["O", 0.4737, 0.6207, 0.8381], ["O", 0.6516, 0.8165, 0.6225], ["O", 0.0155, 0.1621, 0.9157], ["O", 0.7498, 0.2299, 0.8404], ["Pr", 0.078, 0.4957, 0.8708], ["Pr", 0.7445, 0.7417, 0.7712], ["O", 0.8388, 0.1483, 0.9613], ["Ta", 0.1721, 0.5918, 0.6441], ["Pr", 0.6687, 0.0766, 0.8017], ["O", 0.2344, 0.8773, 0.8206], ["Pr", 0.1457, 0.9285, 0.6473], ["O", 0.5738, 0.9542, 0.8452], ["O", 0.6661, 0.34, 0.629], ["O", 0.2888, 0.3482, 0.6805], ["O", 0.1601, 0.4816, 0.9171], ["Pr", 0.9357, 0.3571, 0.9378], ["O", 0.931, 0.9746, 0.7587], ["O", 0.841, 0.6967, 0.6251], ["Pr", 0.4301, 0.8161, 0.9309], ["O", 0.5066, 0.0125, 0.6246], ["Ta", 0.6828, 0.112, 0.8741], ["O", 0.6068, 0.4253, 0.9098], ["Ta", 0.002, 0.114, 0.7848], ["O", 0.4365, 0.8959, 0.7767], ["O", 0.989, 0.5086, 0.6264], ["O", 0.8197, 0.3278, 0.7211], ["O", 0.3023, 0.1404, 0.6245], ["O", 0.9675, 0.581, 0.8354], ["Pr", 0.065, 0.2247, 0.6575], ["O", 0.5195, 0.1311, 0.8811], ["O", 0.6371, 0.557, 0.6731], ["O", 0.6992, 0.3253, 0.9608], ["O", 0.4476, 0.1828, 0.7407], ["O", 0.4471, 0.6144, 0.9121], ["Pr", 0.6594, 0.3837, 0.7454], ["O", 0.0187, 0.9905, 0.9595], ["Pr", 0.3173, 0.0218, 0.7786], ["Ta", 0.6161, 0.6775, 0.7042], ["O", 0.9342, 0.2283, 0.7717], ["O", 0.1866, 0.5438, 0.7311], ["O", 0.3478, 0.6661, 0.6245], ["O", 0.1691, 0.0411, 0.9063], ["O", 0.825, 0.7442, 0.9186], ["Pr", 0.7968, 0.9642, 0.9295], ["O", 0.6186, 0.0055, 0.9109], ["O", 0.2533, 0.7432, 0.6691], ["O", 0.2291, 0.5397, 0.7954], ["O", 0.2918, 0.9194, 0.7294], ["O", 0.8044, 0.0112, 0.8752], ["Pr", 0.029, 0.4956, 0.7707], ["O", 0.3056, 0.3226, 0.9165], ["O", 0.3103, 0.6247, 0.9634], ["O", 0.6965, 0.8065, 0.6734], ["Pr", 0.5197, 0.1939, 0.932], ["Ta", 0.0234, 0.7567, 0.8211], ["Pr", 0.3716, 0.7463, 0.8193], ["O", 0.1701, 0.3467, 0.8588], ["Pr", 0.3681, 0.4235, 0.7968], ["O", 0.3108, 0.1542, 0.9601], ["Ta", 0.1618, 0.1532, 0.935], ["Pr", 0.5058, 0.8745, 0.6548], ["O", 0.4621, 0.9959, 0.9619], ["Pr", 0.8126, 0.3607, 0.6679], ["Pr", 0.7065, 0.8103, 0.8426]]}, "structure_after_r2scan": {"lattice_angstrom": [[9.567, 5.524, 0.0], [-9.567, 5.524, 0.0], [0.0, 0.0, 47.867]], "sites_fractional": [["Ga", 0.9953, 0.5008, 0.5871], ["Ga", 0.1693, 0.825, 0.5845], ["Ga", 0.0041, 0.0084, 0.5896], ["Ga", 0.1686, 0.343, 0.5871], ["Ga", 0.3382, 0.6673, 0.5856], ["Ga", 0.3293, 0.1647, 0.5867], ["Ga", 0.5026, 0.5011, 0.5849], ["Ga", 0.6632, 0.833, 0.5847], ["Ga", 0.4984, 0.0025, 0.5878], ["Ga", 0.6668, 0.337, 0.591], ["Ga", 0.84, 0.6729, 0.5856], ["Ga", 0.831, 0.1677, 0.5795], ["N", 0.1667, 0.6579, 0.5717], ["N", 0.3322, 0.9992, 0.5727], ["N", 0.1655, 0.1734, 0.5735], ["N", 0.338, 0.5023, 0.5722], ["N", 0.4999, 0.837, 0.5723], ["N", 0.5001, 0.3317, 0.5739], ["N", 0.6707, 0.6693, 0.5721], ["N", 0.8343, 0.0006, 0.5736], ["N", 0.6655, 0.1713, 0.5735], ["N", 0.8308, 0.5019, 0.5736], ["N", 0.0056, 0.841, 0.5737], ["N", 0.9971, 0.3356, 0.5725], ["Ga", 0.1667, 0.6651, 0.5316], ["Ga", 0.3334, 0.0002, 0.5322], ["Ga", 0.1666, 0.1677, 0.5328], ["Ga", 0.334, 0.5003, 0.5318], ["Ga", 0.4993, 0.8339, 0.5319], ["Ga", 0.5003, 0.3326, 0.5329], ["Ga", 0.6673, 0.6665, 0.5317], ["Ga", 0.8343, 0.9986, 0.5317], ["Ga", 0.6642, 0.1677, 0.5321], ["Ga", 0.8323, 0.4996, 0.5327], ["Ga", 0.001, 0.835, 0.5326], ["Ga", 0.0016, 0.3357, 0.5315], ["N", 0.0, 0.5, 0.5185], ["N", 0.1667, 0.8333, 0.5185], ["N", 0.0, 0.0, 0.5185], ["N", 0.1667, 0.3333, 0.5185], ["N", 0.3333, 0.6667, 0.5185], ["N", 0.3333, 0.1667, 0.5185], ["N", 0.5, 0.5, 0.5185], ["N", 0.6667, 0.8333, 0.5185], ["N", 0.5, 0.0, 0.5185], ["N", 0.6667, 0.3333, 0.5185], ["N", 0.8333, 0.6667, 0.5185], ["N", 0.8333, 0.1667, 0.5185], ["Ga", 0.0, 0.5, 0.4776], ["Ga", 0.1667, 0.8333, 0.4776], ["Ga", 0.0, 0.0, 0.4776], ["Ga", 0.1667, 0.3333, 0.4776], ["Ga", 0.3333, 0.6667, 0.4776], ["Ga", 0.3333, 0.1667, 0.4776], ["Ga", 0.5, 0.5, 0.4776], ["Ga", 0.6667, 0.8333, 0.4776], ["Ga", 0.5, 0.0, 0.4776], ["Ga", 0.6667, 0.3333, 0.4776], ["Ga", 0.8333, 0.6667, 0.4776], ["Ga", 0.8333, 0.1667, 0.4776], ["N", 0.1667, 0.6667, 0.4643], ["N", 0.3333, 1.0, 0.4643], ["N", 0.1667, 0.1667, 0.4643], ["N", 0.3333, 0.5, 0.4643], ["N", 0.5, 0.8333, 0.4643], ["N", 0.5, 0.3333, 0.4643], ["N", 0.6667, 0.6667, 0.4643], ["N", 0.8333, 1.0, 0.4643], ["N", 0.6667, 0.1667, 0.4643], ["N", 0.8333, 0.5, 0.4643], ["N", 0.0, 0.8333, 0.4643], ["N", 1.0, 0.3333, 0.4643], ["Ga", 0.1667, 0.6667, 0.4234], ["Ga", 0.3333, 1.0, 0.4234], ["Ga", 0.1667, 0.1667, 0.4234], ["Ga", 0.3333, 0.5, 0.4234], ["Ga", 0.5, 0.8333, 0.4234], ["Ga", 0.5, 0.3333, 0.4234], ["Ga", 0.6667, 0.6667, 0.4234], ["Ga", 0.8333, 1.0, 0.4234], ["Ga", 0.6667, 0.1667, 0.4234], ["Ga", 0.8333, 0.5, 0.4234], ["Ga", 0.0, 0.8333, 0.4234], ["Ga", 1.0, 0.3333, 0.4234], ["N", 0.0, 0.5, 0.41], ["N", 0.1667, 0.8333, 0.41], ["N", 0.0, 0.0, 0.41], ["N", 0.1667, 0.3333, 0.41], ["N", 0.3333, 0.6667, 0.41], ["N", 0.3333, 0.1667, 0.41], ["N", 0.5, 0.5, 0.41], ["N", 0.6667, 0.8333, 0.41], ["N", 0.5, 0.0, 0.41], ["N", 0.6667, 0.3333, 0.41], ["N", 0.8333, 0.6667, 0.41], ["N", 0.8333, 0.1667, 0.41], ["Ga", 0.0, 0.5, 0.3691], ["Ga", 0.1667, 0.8333, 0.3691], ["Ga", 0.0, 0.0, 0.3691], ["Ga", 0.1667, 0.3333, 0.3691], ["Ga", 0.3333, 0.6667, 0.3691], ["Ga", 0.3333, 0.1667, 0.3691], ["Ga", 0.5, 0.5, 0.3691], ["Ga", 0.6667, 0.8333, 0.3691], ["Ga", 0.5, 0.0, 0.3691], ["Ga", 0.6667, 0.3333, 0.3691], ["Ga", 0.8333, 0.6667, 0.3691], ["Ga", 0.8333, 0.1667, 0.3691], ["N", 0.1667, 0.6667, 0.3558], ["N", 0.3333, 1.0, 0.3558], ["N", 0.1667, 0.1667, 0.3558], ["N", 0.3333, 0.5, 0.3558], ["N", 0.5, 0.8333, 0.3558], ["N", 0.5, 0.3333, 0.3558], ["N", 0.6667, 0.6667, 0.3558], ["N", 0.8333, 1.0, 0.3558], ["N", 0.6667, 0.1667, 0.3558], ["N", 0.8333, 0.5, 0.3558], ["N", 0.0, 0.8333, 0.3558], ["N", 1.0, 0.3333, 0.3558], ["H", 0.3333, 1.0, 0.3344], ["H", 0.1667, 0.1667, 0.3344], ["H", 0.3333, 0.5, 0.3344], ["H", 0.5, 0.8333, 0.3344], ["H", 0.6667, 0.6667, 0.3344], ["H", 0.6667, 0.1667, 0.3344], ["H", 0.8333, 0.5, 0.3344], ["H", 0.0, 0.8333, 0.3344], ["H", 1.0, 0.3333, 0.3344], ["Ga", 0.0032, 0.5135, 0.9993], ["Ga", 0.1719, 0.8334, 0.008], ["Ga", 0.0029, 0.0018, 0.9975], ["Ga", 0.1662, 0.3321, 0.9994], ["Ga", 0.3361, 0.6617, 0.0007], ["Ga", 0.3338, 0.1679, 0.9984], ["Ga", 0.4958, 0.495, 0.999], ["Ga", 0.6627, 0.8337, 0.9976], ["Ga", 0.4999, 0.9987, 0.9988], ["Ga", 0.6717, 0.3285, 0.9974], ["Ga", 0.8295, 0.6612, 0.0064], ["Ga", 0.8327, 0.1621, 0.998], ["N", 0.1723, 0.6677, 0.015], ["N", 0.3341, 0.0036, 0.0141], ["N", 0.1661, 0.1647, 0.013], ["N", 0.3317, 0.495, 0.0146], ["N", 0.4981, 0.832, 0.0136], ["N", 0.5042, 0.3312, 0.012], ["N", 0.6643, 0.6656, 0.0125], ["N", 0.8358, 0.9958, 0.0125], ["N", 0.6678, 0.1625, 0.0131], ["N", 0.8311, 0.4967, 0.0143], ["N", 1.0, 0.8314, 0.0125], ["N", 0.9999, 0.3394, 0.0114], ["Ga", 0.1677, 0.6644, 0.0554], ["Ga", 0.3366, 0.0036, 0.0549], ["Ga", 0.167, 0.1669, 0.0536], ["Ga", 0.3327, 0.4988, 0.0544], ["Ga", 0.4999, 0.8337, 0.0538], ["Ga", 0.5012, 0.3332, 0.053], ["Ga", 0.6636, 0.6668, 0.0541], ["Ga", 0.8333, 0.9997, 0.0531], ["Ga", 0.6673, 0.1661, 0.0534], ["Ga", 0.8323, 0.4969, 0.0549], ["Ga", 0.9995, 0.8351, 0.0553], ["Ga", 0.9998, 0.3336, 0.0529], ["N", 0.0, 0.5, 0.0676], ["N", 0.1667, 0.8333, 0.0676], ["N", 0.0, 0.0, 0.0676], ["N", 0.1667, 0.3333, 0.0676], ["N", 0.3333, 0.6667, 0.0676], ["N", 0.3333, 0.1667, 0.0676], ["N", 0.5, 0.5, 0.0676], ["N", 0.6667, 0.8333, 0.0676], ["N", 0.5, 0.0, 0.0676], ["N", 0.6667, 0.3333, 0.0676], ["N", 0.8333, 0.6667, 0.0676], ["N", 0.8333, 0.1667, 0.0676], ["Ga", 0.0, 0.5, 0.1085], ["Ga", 0.1667, 0.8333, 0.1085], ["Ga", 0.0, 0.0, 0.1085], ["Ga", 0.1667, 0.3333, 0.1085], ["Ga", 0.3333, 0.6667, 0.1085], ["Ga", 0.3333, 0.1667, 0.1085], ["Ga", 0.5, 0.5, 0.1085], ["Ga", 0.6667, 0.8333, 0.1085], ["Ga", 0.5, 0.0, 0.1085], ["Ga", 0.6667, 0.3333, 0.1085], ["Ga", 0.8333, 0.6667, 0.1085], ["Ga", 0.8333, 0.1667, 0.1085], ["N", 0.1667, 0.6667, 0.1219], ["N", 0.3333, 1.0, 0.1219], ["N", 0.1667, 0.1667, 0.1219], ["N", 0.3333, 0.5, 0.1219], ["N", 0.5, 0.8333, 0.1219], ["N", 0.5, 0.3333, 0.1219], ["N", 0.6667, 0.6667, 0.1219], ["N", 0.8333, 1.0, 0.1219], ["N", 0.6667, 0.1667, 0.1219], ["N", 0.8333, 0.5, 0.1219], ["N", 0.0, 0.8333, 0.1219], ["N", 1.0, 0.3333, 0.1219], ["Ga", 0.1667, 0.6667, 0.1628], ["Ga", 0.3333, 1.0, 0.1628], ["Ga", 0.1667, 0.1667, 0.1628], ["Ga", 0.3333, 0.5, 0.1628], ["Ga", 0.5, 0.8333, 0.1628], ["Ga", 0.5, 0.3333, 0.1628], ["Ga", 0.6667, 0.6667, 0.1628], ["Ga", 0.8333, 1.0, 0.1628], ["Ga", 0.6667, 0.1667, 0.1628], ["Ga", 0.8333, 0.5, 0.1628], ["Ga", 0.0, 0.8333, 0.1628], ["Ga", 1.0, 0.3333, 0.1628], ["N", 0.0, 0.5, 0.1761], ["N", 0.1667, 0.8333, 0.1761], ["N", 0.0, 0.0, 0.1761], ["N", 0.1667, 0.3333, 0.1761], ["N", 0.3333, 0.6667, 0.1761], ["N", 0.3333, 0.1667, 0.1761], ["N", 0.5, 0.5, 0.1761], ["N", 0.6667, 0.8333, 0.1761], ["N", 0.5, 0.0, 0.1761], ["N", 0.6667, 0.3333, 0.1761], ["N", 0.8333, 0.6667, 0.1761], ["N", 0.8333, 0.1667, 0.1761], ["Ga", 0.0, 0.5, 0.217], ["Ga", 0.1667, 0.8333, 0.217], ["Ga", 0.0, 0.0, 0.217], ["Ga", 0.1667, 0.3333, 0.217], ["Ga", 0.3333, 0.6667, 0.217], ["Ga", 0.3333, 0.1667, 0.217], ["Ga", 0.5, 0.5, 0.217], ["Ga", 0.6667, 0.8333, 0.217], ["Ga", 0.5, 0.0, 0.217], ["Ga", 0.6667, 0.3333, 0.217], ["Ga", 0.8333, 0.6667, 0.217], ["Ga", 0.8333, 0.1667, 0.217], ["N", 0.1667, 0.6667, 0.2304], ["N", 0.3333, 1.0, 0.2304], ["N", 0.1667, 0.1667, 0.2304], ["N", 0.3333, 0.5, 0.2304], ["N", 0.5, 0.8333, 0.2304], ["N", 0.5, 0.3333, 0.2304], ["N", 0.6667, 0.6667, 0.2304], ["N", 0.8333, 1.0, 0.2304], ["N", 0.6667, 0.1667, 0.2304], ["N", 0.8333, 0.5, 0.2304], ["N", 0.0, 0.8333, 0.2304], ["N", 1.0, 0.3333, 0.2304], ["H", 0.3333, 1.0, 0.2517], ["H", 0.1667, 0.1667, 0.2517], ["H", 0.3333, 0.5, 0.2517], ["H", 0.5, 0.8333, 0.2517], ["H", 0.6667, 0.6667, 0.2517], ["H", 0.6667, 0.1667, 0.2517], ["H", 0.8333, 0.5, 0.2517], ["H", 0.0, 0.8333, 0.2517], ["H", 1.0, 0.3333, 0.2517], ["Ta", 0.7715, 0.5823, 0.8989], ["Pr", 0.056, 0.1119, 0.8665], ["O", 0.1668, 0.7817, 0.6215], ["O", 0.6192, 0.506, 0.7857], ["O", 0.0661, 0.894, 0.8539], ["O", 0.6642, 0.8491, 0.7969], ["O", 0.4401, 0.6134, 0.7052], ["O", 0.529, 0.5195, 0.6236], ["O", 0.007, 0.5852, 0.9644], ["O", 0.0885, 0.4614, 0.6715], ["O", 0.0714, 0.2513, 0.7128], ["Pr", 0.0574, 0.7757, 0.935], ["O", 0.8448, 0.2742, 0.8931], ["Ta", 0.2511, 0.4173, 0.7161], ["O", 0.4617, 0.3424, 0.8363], ["O", 0.5489, 0.1952, 0.7921], ["Pr", 0.4322, 0.4567, 0.8719], ["O", 0.7152, 0.6028, 0.8636], ["O", 0.8676, 0.7517, 0.8139], ["O", 0.5327, 0.9764, 0.7026], ["O", 0.1682, 0.3167, 0.961], ["O", 0.2589, 0.8456, 0.9148], ["Pr", 0.2942, 0.9412, 0.8695], ["O", 0.9359, 0.5727, 0.9037], ["O", 0.8158, 0.3844, 0.7847], ["O", 0.4639, 0.4899, 0.9623], ["O", 0.8425, 0.1715, 0.6717], ["Pr", 0.8305, 0.1334, 0.7197], ["O", 0.1552, 0.391, 0.6228], ["O", 0.2096, 0.1849, 0.7923], ["Pr", 0.4643, 0.3113, 0.6566], ["O", 0.2651, 0.7175, 0.8615], ["O", 0.3369, 0.3925, 0.7458], ["O", 0.6397, 0.834, 0.9607], ["O", 0.2987, 0.0757, 0.6817], ["O", 0.7074, 0.5995, 0.7292], ["O", 0.5789, 0.2412, 0.6875], ["O", 0.9335, 0.0549, 0.8214], ["Ta", 0.3266, 0.4913, 0.9377], ["Ta", 0.6815, 0.6747, 0.6415], ["Pr", 0.693, 0.4079, 0.8236], ["O", 0.6714, 0.8305, 0.7303], ["O", 0.0619, 0.7057, 0.785], ["Ta", 0.4271, 0.0753, 0.7074], ["O", 0.0148, 0.0287, 0.6279], ["Pr", 0.4038, 0.7833, 0.7361], ["O", 0.4878, 0.6252, 0.8371], ["O", 0.6479, 0.8113, 0.6229], ["O", 0.0262, 0.1599, 0.9152], ["O", 0.7523, 0.2341, 0.841], ["Pr", 0.0916, 0.4967, 0.8706], ["Pr", 0.7607, 0.7447, 0.7713], ["O", 0.8526, 0.1516, 0.961], ["Ta", 0.1699, 0.5985, 0.6434], ["Pr", 0.6888, 0.0962, 0.8007], ["O", 0.2477, 0.8883, 0.8202], ["Pr", 0.152, 0.9403, 0.647], ["O", 0.5901, 0.9594, 0.8447], ["O", 0.6675, 0.3431, 0.6289], ["O", 0.3009, 0.3619, 0.6807], ["O", 0.1635, 0.4834, 0.9173], ["Pr", 0.9374, 0.3587, 0.9366], ["O", 0.9718, 0.9582, 0.7638], ["O", 0.8443, 0.7014, 0.625], ["Pr", 0.4421, 0.8217, 0.9306], ["O", 0.5101, 0.0094, 0.6251], ["Ta", 0.6934, 0.1105, 0.8737], ["O", 0.6122, 0.4247, 0.9098], ["Ta", 0.0185, 0.107, 0.7865], ["O", 0.4581, 0.908, 0.7777], ["O", 0.9855, 0.5118, 0.6257], ["O", 0.8189, 0.3279, 0.7215], ["O", 0.3098, 0.1468, 0.6245], ["O", 0.9704, 0.5802, 0.8388], ["Pr", 0.075, 0.2384, 0.6592], ["O", 0.5284, 0.1275, 0.8819], ["O", 0.6452, 0.556, 0.6738], ["O", 0.7059, 0.3241, 0.9603], ["O", 0.4494, 0.1857, 0.7384], ["O", 0.4515, 0.6205, 0.9118], ["Pr", 0.6632, 0.3735, 0.7506], ["O", 0.03, 0.989, 0.9591], ["Pr", 0.3296, 0.0261, 0.778], ["Ta", 0.6311, 0.6799, 0.7058], ["O", 0.9344, 0.2048, 0.7707], ["O", 0.2019, 0.5491, 0.7314], ["O", 0.3474, 0.667, 0.6245], ["O", 0.1938, 0.0527, 0.9058], ["O", 0.8313, 0.748, 0.9192], ["Pr", 0.8086, 0.9676, 0.9286], ["O", 0.6335, 0.0134, 0.912], ["O", 0.2587, 0.7482, 0.6689], ["O", 0.251, 0.5463, 0.7948], ["O", 0.3002, 0.9175, 0.7309], ["O", 0.8123, 0.0069, 0.8759], ["Pr", 0.0464, 0.4931, 0.7712], ["O", 0.3146, 0.3298, 0.9165], ["O", 0.3151, 0.6313, 0.9631], ["O", 0.7009, 0.8039, 0.6733], ["Pr", 0.5232, 0.1888, 0.9309], ["Ta", 0.0367, 0.7546, 0.8224], ["Pr", 0.3888, 0.7548, 0.8189], ["O", 0.1873, 0.351, 0.8587], ["Pr", 0.3852, 0.4277, 0.799], ["O", 0.3243, 0.1616, 0.96], ["Ta", 0.1751, 0.1577, 0.9345], ["Pr", 0.5072, 0.8671, 0.6559], ["O", 0.4649, 0.9958, 0.9622], ["Pr", 0.8152, 0.359, 0.6689], ["Pr", 0.7226, 0.8166, 0.8415]]}, "definitions": "The barrier for holes is the channel's valence edge less the insulator's, and that for electrons is the insulator's conduction edge less the channel's. By our own rule, the glass's valence edge passes over one filled level for every 20 anions, which in oxides usually puts it 0.2 to 0.7 eV under the highest, and with nitrogen can put it further. Its conduction edge passes over up to as many empty levels that are spread over fewer than ten atoms.", "run_times": ["r²SCAN and HSE06 on the channel's crystal in our DFT code (4 atoms): 11 s on 16 vCPUs (Intel Xeon).", "melt, quench and vibrations of the glass with PET-MAD, 6 runs (95 atoms): 2,023 to 2,176 s each on 4 vCPUs (AMD EPYC).", "r²SCAN relaxation of the glass in our DFT code, 6 runs (95 atoms): 211 to 457 s each on 16 vCPUs (Intel Xeon).", "levels of the glass in our DFT code, once with HSE06 and twice with dielectric-dependent PBE0, 6 runs (95 atoms): 240 to 368 s each on 16 vCPUs (AMD EPYC, Intel Xeon).", "melt and quench of the insulator on the channel with PET-MAD, 10 runs (278 atoms): 973 to 2,701 s each on 16 vCPUs (AMD EPYC).", "r²SCAN relaxation of the stack in our DFT code, 10 runs (368 atoms): 512 to 1,136 s each on 16 vCPUs (Intel Xeon)."]}